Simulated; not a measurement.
{"formula": "NaMg2NpO6", "space_group": "R3", "property": "band gap", "method": {"name": "HSE06, without phonons or spin–orbit coupling, but for the values that name the coupling", "program": "dft", "known_error": "In our three tests on gaps that end in an empty f level, HSE06 without spin–orbit coupling lay 0 to 1.1 eV above the measured optical gap."}, "notes": ["HSE06's band edges were sought on its k-mesh, at points where the ground state's bands lie at or near their edges, and where its own levels pointed to a narrower gap. So a place that symmetry doesn't fix is usually taken from those bands, and is only rough.", "The change that spin–orbit coupling makes to the gap is from HSE06 made self-consistent with it.", "Coordinates of k are in the reciprocal axes of the conventional cell."], "values": {"band_gap_eV": 3.12, "gap_type": "indirect, but nearly direct", "valence_top_at": "near k = (0.2, 0.2, 0.6)", "conduction_bottom_at": "Γ", "least_direct_gap_eV": 3.14, "least_direct_gap_at": "near k = (0.2, 0.2, 0.6)", "band_gap_with_spin_orbit_eV": 2.8, "least_direct_gap_with_spin_orbit_eV": 2.82}, "structure": {"cell": {"a": 5.374, "c": 14.543}, "sites": [["Na", "3a", 0, 0, 0], ["Mg", "3a", 0, 0, 0.2063], ["Mg", "3a", 0, 0, 0.7231], ["Np", "3a", 0, 0, 0.519], ["O", "9b", 0.0048, 0.3428, 0.7854], ["O", "9b", 0.0718, 0.7087, 0.2738]], "relaxed_in": "r²SCAN", "starting_structure": "a calculated one from the Alexandria database"}, "ground_state": {"method": "r²SCAN", "program": "dft", "energy_above_hull_meV_per_atom": 93, "band_gap_eV": 1.4, "band_gap_with_spin_orbit_eV": 1.12, "magnetic_order": "none"}, "run_times": {"this_property": ["HSE06 single point with band energies, 2 runs (10 atoms): 31 s (3×3×3 k-mesh, bands at 3 k-points) and 73 s (5×5×5 k-mesh, bands at 4 k-points) on 16 vCPUs (Intel Xeon).", "HSE06+SOC single point with band energies (10 atoms, 3×3×3 k-mesh, bands at 3 k-points): 78 s on 16 vCPUs (Intel Xeon).", "Together these used 49 vCPU-minutes."]}}